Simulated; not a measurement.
{"formula": "C24H12F8I2N6O2", "space_group": "P-1", "property": "electric field gradients and quadrupole couplings", "method": {"name": "r²SCAN+rVV10", "program": "dft", "known_error": "In our tests on 74 crystals, 83 quadrupole couplings of various elements lay typically 10% from the measured ones, and within 25% four times in five, though small ones can be far off."}, "notes": ["The gradients are for atoms at rest. Vzz is the tensor's principal value of largest size. A coupling is the size of eQVzz/h, for the isotope's tabulated quadrupole moment Q (Stone, IAEA, INDC(NDS)-0833, 2021). A site's number counts its element's sites in the structure's order.", "Spin–orbit coupling is left out, which can move the gradients at and beside I. In our tests it moved some heavy elements' by next to nothing, and Bi's in Bi₂Se₃ by over half.", "Our tests had no ²H, and no ¹⁴N in a molecule. Where water or a CH₃, NH₃ or NH₄ group turns, a measured coupling is an average, and can be far smaller."], "caution": "The crystal's structure or ground state is in some doubt; see the notes after the results.", "structure": {"cell": {"a": 5.617, "b": 10.1, "c": 11.442, "alpha": 77.43, "beta": 77.69, "gamma": 81.62}, "sites": [["C", "2i", 0.0034, 0.0864, 0.2749], ["C", "2i", 0.0432, 0.6181, 0.5884], ["C", "2i", 0.0824, 0.6025, 0.2757], ["C", "2i", 0.1285, 0.4633, 0.3221], ["C", "2i", 0.1336, 0.9962, 0.6269], ["C", "2i", 0.2304, 0.9457, 0.8562], ["C", "2i", 0.2535, 0.6748, 0.1904], ["C", "2i", 0.3295, 0.0531, 0.647], ["C", "2i", 0.361, 0.403, 0.2773], ["C", "2i", 0.3785, 0.0269, 0.7639], ["C", "2i", 0.4685, 0.5247, 0.8093], ["C", "2i", 0.481, 0.613, 0.1443], ["H", "2i", -0.016, 0.7253, 0.5561], ["H", "2i", 0.1584, 0.1306, 0.2877], ["H", "2i", 0.2597, 0.9255, 0.9493], ["H", "2i", 0.4355, 0.1184, 0.5721], ["H", "2i", 0.4513, 0.399, 0.5603], ["H", "2i", 0.474, 0.9295, 0.2155], ["O", "2i", 0.3958, 0.6591, 0.463], ["N", "2i", 0.0441, 0.8895, 0.8369], ["N", "2i", 0.0815, 0.0315, 0.5087], ["N", "2i", 0.2593, 0.5663, 0.5473], ["I", "2i", 0.2641, 0.2747, 0.9882], ["F", "2i", 0.1307, 0.3282, 0.6845], ["F", "2i", 0.1941, 0.8087, 0.1541], ["F", "2i", 0.2524, 0.5913, 0.8474], ["F", "2i", 0.4238, 0.2707, 0.3186]], "relaxed_in": "r²SCAN+rVV10", "starting_structure": "a measured one from the Crystallography Open Database"}, "values": {"sites": {"C1": {"Vzz_1e21_V_per_m2": 3.15, "asymmetry": 0.63}, "C2": {"Vzz_1e21_V_per_m2": 2.11, "asymmetry": 0.53}, "C3": {"Vzz_1e21_V_per_m2": 4.28, "asymmetry": 0.53}, "C4": {"Vzz_1e21_V_per_m2": 1.1, "asymmetry": 0.24}, "C5": {"Vzz_1e21_V_per_m2": -2.43, "asymmetry": 0.57}, "C6": {"Vzz_1e21_V_per_m2": 3.3, "asymmetry": 0.68}, "C7": {"Vzz_1e21_V_per_m2": 4.11, "asymmetry": 0.58}, "C8": {"Vzz_1e21_V_per_m2": 3.97, "asymmetry": 0.11}, "C9": {"Vzz_1e21_V_per_m2": 4.16, "asymmetry": 0.61}, "C10": {"Vzz_1e21_V_per_m2": 3.01, "asymmetry": 0.03}, "C11": {"Vzz_1e21_V_per_m2": 3.86, "asymmetry": 0.62}, "C12": {"Vzz_1e21_V_per_m2": -1.48, "asymmetry": 0.17}, "H1": {"Vzz_1e21_V_per_m2": 2.59, "asymmetry": 0.07, "isotope": "2H", "quadrupole_coupling_size_MHz": 0.179, "highest_NQR_line_MHz": 0.137}, "H2": {"Vzz_1e21_V_per_m2": 2.77, "asymmetry": 0.05, "isotope": "2H", "quadrupole_coupling_size_MHz": 0.192, "highest_NQR_line_MHz": 0.146}, "H3": {"Vzz_1e21_V_per_m2": 2.8, "asymmetry": 0.07, "isotope": "2H", "quadrupole_coupling_size_MHz": 0.194, "highest_NQR_line_MHz": 0.149}, "H4": {"Vzz_1e21_V_per_m2": 2.79, "asymmetry": 0.03, "isotope": "2H", "quadrupole_coupling_size_MHz": 0.192, "highest_NQR_line_MHz": 0.146}, "H5": {"Vzz_1e21_V_per_m2": 3.06, "asymmetry": 0.21, "isotope": "2H", "quadrupole_coupling_size_MHz": 0.211, "highest_NQR_line_MHz": 0.17}, "H6": {"Vzz_1e21_V_per_m2": 2.87, "asymmetry": 0.05, "isotope": "2H", "quadrupole_coupling_size_MHz": 0.198, "highest_NQR_line_MHz": 0.151}, "O": {"Vzz_1e21_V_per_m2": 20.0, "asymmetry": 0.65, "isotope": "17O", "quadrupole_coupling_size_MHz": 12.4, "highest_NQR_line_MHz": 3.47}, "N1": {"Vzz_1e21_V_per_m2": -8.61, "asymmetry": 0.3, "isotope": "14N", "quadrupole_coupling_size_MHz": 4.26, "highest_NQR_line_MHz": 3.51}, "N2": {"Vzz_1e21_V_per_m2": -10.8, "asymmetry": 0.34, "isotope": "14N", "quadrupole_coupling_size_MHz": 5.32, "highest_NQR_line_MHz": 4.44}, "N3": {"Vzz_1e21_V_per_m2": -10.9, "asymmetry": 0.59, "isotope": "14N", "quadrupole_coupling_size_MHz": 5.39, "highest_NQR_line_MHz": 4.84}, "I": {"Vzz_1e21_V_per_m2": 133, "asymmetry": 0.11, "Vzz_axis": "towards a neighbouring C", "isotope": "127I", "quadrupole_coupling_size_MHz": 2217, "highest_NQR_line_MHz": 663}, "F1": {"Vzz_1e21_V_per_m2": 28.2, "asymmetry": 0.19}, "F2": {"Vzz_1e21_V_per_m2": 28.3, "asymmetry": 0.15}, "F3": {"Vzz_1e21_V_per_m2": 28.4, "asymmetry": 0.17}, "F4": {"Vzz_1e21_V_per_m2": 28.3, "asymmetry": 0.15}}}, "ground_state": {"method": "r²SCAN+rVV10", "program": "dft", "energy_above_hull_meV_per_atom": 424, "magnetic_order": "none"}, "notes_on_the_results": {"notes": ["By Löwdin's projections, I's p orbital along the axis of Vzz holds 0.98 electrons, and the two across it 1.93 each on average. These counts move charge from anions to cations, so they compare only between sites with like neighbours, and to about 0.03 electron. In our tests such counts followed large changes of a gradient, but not always those of about 10%.", "The remaining notes are on the crystal's structure and ground state.", "In our tests on crystals of molecules, so narrow a gap in r²SCAN+rVV10 was typically 25 to 40% narrower than HSE06's, which may itself be too narrow."]}, "run_times": {"this_property": ["r²SCAN+rVV10 single point with electric field gradients (54 atoms, 72 k-points): 26 s on 16 vCPUs (AMD EPYC).", "r²SCAN+rVV10 single point (54 atoms, 72 k-points): 44 s on 16 vCPUs (Intel Xeon).", "Together these used 19 vCPU-minutes."]}}